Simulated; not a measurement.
{"film": "amorphous In–Ga–Zn oxide (In:Ga:Zn = 2:2:1)", "defect": "one added H", "series": "Added H atoms in amorphous In–Ga–Zn oxide (In:Ga:Zn = 2:2:1), from site to site", "method": "Plane-wave PAW DFT in our DFT code, at the one k-point (¼, ¼, ¼) and at the film's own fixed lattice. r²SCAN found the structures, with the middle of a smooth cutoff at 330 eV in the searches and then at 540 eV. HSE06, DD-PBE0 and HISS are single points at those structures, at 510 eV. DD-PBE0 has 1/ε∞ = 0.278 of exact exchange, by the film's calculated ε∞, and HISS is a double range-separated hybrid. An even number of electrons was relaxed without spin, and then tested for a lower magnetic state in r²SCAN, but in the hybrids only at saddles with a narrow gap. \"HSE06, relaxed\" is no single point, but has each structure converged again in HSE06. At each charge DFT relaxed starting structures about the site, and for a full shell that stayed there a learned potential proposed more. The lowest form at the site was taken, which needn't be the lowest in the cell. Where hops were searched, it then settled, step by step, into any lower minimum that it reaches with its electrons kept, either over less than 0.2 eV or, if that minimum is no hop away, by a way no higher than its lowest hop. Values are for the settled form unless they say otherwise. H was searched throughout one sphere, of radius 3.5 Å about an O, so its forms lie at different places. At +1 it's a hydroxyl. At −1 it was searched as H⁻ on metal, and separately as a hydroxyl beside two electrons that metals trap within 4.2 Å of the H, and a level takes the lower of those in each method unless it says otherwise. That second search mostly began by drawing two metals together as the O between them made way. It had no learned potential, hops or settling, so how fast its form arises is unknown, and charge 0 wasn't started from it. A formation energy has the Fermi level at the conduction edge, counts O from ½O₂ and H from ½H₂ at rest, and has Kumagai and Oba's correction for a charge's images. A level (q/q′) is the Fermi level at which those charges tie. Levels are counted from the same method's conduction edge in the perfect cell, with its atoms at rest, so a negative one is in the gap and a positive one in the band. That edge is at Γ, from a 2×2×2 mesh. Electrons that spread over more than a quarter of the atoms are the band's, and give no value. Atoms' shares and charges, lengths and harmonic wavenumbers are r²SCAN's. A free energy adds the ideal gas and three modes for each atom that comes or goes, and no other change in the film's vibrations or edges. To see whether the glass itself had relaxed, each full shell's form was undone, with any missing O put back in the best of up to 25 holes. A form one hop away wasn't, and may include such a gain. It's the end of one of the lowest few hops, and others may end lower. In, Ga and Zn count as bonded to O within 2.65, 2.35 and 2.5 Å, and to H within 2.45, 2.2 and 2.25. A bond to O is broken or made if it passes that by 0.15 Å on both sides. Coordinates are in Å from the O, the vacant site, the H or the middle of two H.", "film's_making": "The film is modelled by 8 cubic, periodic and stoichiometric cells of 168 atoms, with no surface and no hydrogen of their own. A learned potential cooled each from a melt, at 10 K/ps from 1,900 to 700 K, at no pressure. r²SCAN relaxed the cells to zero pressure, though a cube keeps a shear stress of about 1 GPa, and aged them: it put a vacancy (neutral, and +2) or a proton at each O, or a hydride beside each metal atom, relaxed, undid that and relaxed again, and kept any form that was over 0.04 eV lower with no O–O or metal–metal bond. A wider search can still find lower ones. A sputtered or ALD film isn't made so, and its structure may differ.", "known_errors": "At 34 sites r²SCAN's search was repeated with twice the effort and another seed. Of their 60 forms, 49 kept their energy within 0.05 eV. Seven came out lower, by up to 0.4 eV (about 30% of r²SCAN's gap), and four higher, by up to 0.75. Forms in five compositions were relaxed again in cells eight times as large, in r²SCAN at the lower cutoff and with no new search. Some bare vacancies then gave their electrons to the band, and fell by 0.4 to 1.5 eV (30% of r²SCAN's gap or more), so the small cell can hold forms that a film wouldn't. They were all three neutral ones whose filled level lay within 0.3 eV of the conduction edge, three of 13 from there to 0.7, and seven of nine at +1 within 0.6, but none of 13 deeper forms. With electrons kept at the defect, 39 levels moved by 0.05 eV (root mean square; 4% of that gap), and 81 formation energies by 0.06, but 20 others, in which more than five atoms move over 0.5 Å, by 0.18 (15%). At the same structures, 16 r²SCAN levels differed in VASP by 0.04 eV, and 40 formation energies by 0.07 (root mean squares; 3 and 5% of the gap). From each method's conduction edge, 29 levels lay on average 0.57 eV higher in r²SCAN than in the RPA with G₀W₀'s edge, and 0.40 higher in HSE06 (19 and 14% of G₀W₀'s gap). DD-PBE0's and HISS's differed from the RPA's by 2 and 5% of it (root mean squares), though their gaps are 17% wider. Those tests were made before the hydroxyl was searched at −1. With about twice the starts its energy stayed within 0.05 eV at 17 of 24 sites, fell at six, by up to 0.3 eV (about 25% of r²SCAN's gap), and rose at one, by 0.4. A site then also starts from the whole cell's other minima, which lowered about one in eight, by a median of 0.3 eV and up to 1.2. Others may be missed by as much. In cells eight times as large, 20 forms with two electrons trapped beside one H were relaxed again too. Five of the nine whose filled level lay over r²SCAN's conduction edge or within 0.3 eV of it gave them to the band, but none of 11 deeper ones. With their electrons kept, their levels moved by 0.05 eV (root mean square; 3% of r²SCAN's gap). With the hydroxyl, 13 r²SCAN levels differed in VASP by 0.02 eV (2% of the gap), and 11 lay on average 0.57 eV over the RPA's, HSE06's 0.36 over, DD-PBE0's 0.04 under and HISS's 0.06 over (19, 12, 1 and 2% of G₀W₀'s gap). The correction for images puts its whole charge at the H, which by a model of two point charges lowers its level by about 0.02 eV.", "lab_check": "We found no measured thermodynamic level or formation energy of this defect in an amorphous film, so those and their trends with composition are unchecked. r²SCAN and HSE06 make H a shallow donor in crystalline ZnO, In₂O₃ and β-Ga₂O₃, as H or muonium is observed to be, while DD-PBE0 and HISS put its (+1/−1) level 0.3 eV under β-Ga₂O₃'s conduction edge. In dense amorphous InGaZnO₄ each method makes the lowest H⁺ stabler than the lowest H⁻ up to the conduction edge, in all eight cells, and in HSE06 no neutral atom was stable at any of 58 sites, as measured carriers and muons imply. A hydroxyl beside two trapped electrons, which was searched after that check, is stabler than the cell's lowest H⁺ at the edge in one of them in DD-PBE0 and HISS, and in none in r²SCAN or HSE06. With no bar set, H⁻'s filled level there (at the 50 or so sites where it stood out from the valence band) was on average 27% shallower in HSE06 than a measured state that grows with H but may be OH's, and 3 to 6% deeper in HISS and DD-PBE0. Five of hydrogen's harmonic wavenumbers in crystalline ZnO and In₂O₃ were 5.3% from measured ones in r²SCAN (root mean square, with the stretches' anharmonicity taken out), which just misses our bar of 5%. HSE06's gap of amorphous InGaZnO₄ is 21% under measured ones, and DD-PBE0's and HISS's are 8 to 9% over.", "cell": {"atoms": "In28 Ga28 Zn14 O98", "side_Å": 12.9, "film's_density_g/cm³": 5.88}, "site": "cell 2, site 108, an O that was chosen at random, apart from its cell's others", "cell's_gap_eV": {"r²SCAN": 1.3, "HSE06": 2.39, "DD-PBE0": 3.36, "HISS": 3.34, "HSE06, relaxed": 2.47}, "calculated_static_permittivity_in_the_correction": 12.5, "charges": [{"charge": "+1", "starting_structures": "56, of which 11 went to another place or bonding", "hydrogen_is": "a hydroxyl", "hydrogen": [{"nearest_O_Å": 0.995, "next_O_Å": 1.74, "between_those_O_Å": 2.67, "nearest_O's_metals": "Ga at 1.92 Å (5 O), Zn at 2.00 Å (4 O)", "Bader_charge_e": 0.63}], "from_the_chosen_site_Å": 3.59, "film's_change": {"furthest_move": "O by 0.61 Å", "move_over_0.5_Å": "2 O", "bonds_broken": "1 Ga–O", "bonds_made": "1 Ga–O"}, "atoms_within_3.5_Å_xyz": "H 0.00 0.00 0.00; O 0.54 -0.61 -0.57; O -0.23 1.36 1.06; Ga 2.24 0.29 -0.51; Zn -0.29 -2.43 -0.52; O -2.43 -0.69 0.69; Zn 0.36 2.91 0.06; In -2.27 1.30 1.38; O 2.56 0.45 1.59; In 0.94 1.08 2.76; O 2.22 2.21 -0.29; O -2.70 1.52 -0.88; O -0.81 -2.80 1.42; Ga 0.79 -0.08 -3.15; O 2.24 0.65 -2.38", "H's_wavenumbers_cm⁻¹": [3164, 1133, 883], "formation_energy_eV": {"r²SCAN": -1.15, "HSE06": -0.97, "DD-PBE0": -0.56, "HISS": -0.6, "HSE06, relaxed": -0.93}, "of_which_the_images'_correction_in_r²SCAN_eV": 0.11, "to_add_for_a_free_energy_eV": {"for its H, against 0.05 bar of H₂": {"100 °C": 0.44}}}, {"charge": "0", "searched_without": "any start from the hydroxyl beside trapped electrons, which with one electron may be a form too, and the lowest", "starting_structures": "2, of which 1 trapped their charge elsewhere in the film and 1 gave electrons to the conduction band", "no_form": "r²SCAN found none here, and the hybrids weren't tried."}, {"charge": "−1", "searched_as": "H⁻ on metal", "starting_structures": "45, of which 4 went to another place or bonding and 10 gave electrons to the conduction band", "hydrogen_is": "H on metal", "hydrogen": [{"nearest_O_Å": 2.52, "its_metals": "In at 1.89 Å (5 O), In at 2.00 Å (5 O)", "Bader_charge_e": -0.47}], "from_the_chosen_site_Å": 3.42, "film's_change": {"furthest_move": "Zn by 0.78 Å", "move_over_0.5_Å": "1 Zn, 3 O and 1 In", "bonds_broken": "2 In–O, 1 Ga–O and 1 Zn–O", "bonds_made": "3 In–O, 1 Ga–O and 1 Zn–O"}, "atoms_within_3.5_Å_xyz": "H 0.00 0.00 0.00; In 1.34 0.04 1.33; In 0.45 1.08 -1.62; Zn -0.72 -2.38 -0.05; O 1.65 1.91 0.08; O -0.12 -1.88 1.72; O -1.23 0.01 -2.29; Ga -2.53 0.11 -1.02; O 0.41 -2.27 -1.56; O -0.06 0.55 2.85; O 2.27 0.12 -1.92; O -2.64 1.63 -0.03; O -2.74 -1.50 0.01; Zn 2.25 -1.74 -1.34; O 2.82 -1.41 0.74", "H's_wavenumbers_cm⁻¹": [1360, 1083, 569], "highest_filled_Kohn–Sham_level_with_over_8%_on_H,_where_near_or_over_the_valence_edge_eV": {"r²SCAN": -1.36, "HSE06": -2.23, "DD-PBE0": -3.18, "HISS": -3.11, "HSE06, relaxed": -2.29}, "formation_energy_eV": {"r²SCAN": 0.99, "HSE06": 0.75, "DD-PBE0": 0.32, "HISS": 0.27, "HSE06, relaxed": 0.72}, "of_which_the_images'_correction_in_r²SCAN_eV": 0.04, "to_add_for_a_free_energy_eV": {"for its H, against 0.05 bar of H₂": {"100 °C": 0.3}}}, {"charge": "−1", "searched_as": "a hydroxyl beside two trapped electrons", "starting_structures": "100, of which 48 gave electrons to the conduction band and 8 went to another place or bonding", "hydrogen_is": "a hydroxyl", "hydrogen": [{"nearest_O_Å": 0.969, "next_O_Å": 2.16, "between_those_O_Å": 2.62, "nearest_O's_metals": "Ga at 2.07 Å (5 O), In at 2.27 Å (5 O), In at 2.35 Å (6 O)", "Bader_charge_e": 0.58}], "trapped_electrons": {"of_the_highest_filled_level": "In with 4 O has 22% (and gains 0.60 e), In with 5 O has 15% (and gains 0.42 e)", "closest_of_those_metals": "In–In at 2.83 Å, against 3.36 in the perfect film"}, "from_the_chosen_site_Å": 2.94, "film's_change": {"furthest_move": "O by 3.55 Å", "move_over_0.5_Å": "2 O, 1 In and 1 Zn", "bonds_broken": "1 In–O and 1 Zn–O", "bonds_made": "1 In–O, 2 Ga–O and 1 Zn–O"}, "atoms_within_3.5_Å_xyz": "H 0.00 0.00 0.00; O 0.29 -0.76 -0.52; O -1.92 0.63 -0.78; Ga -1.46 -0.95 -1.62; O 0.73 -0.52 2.32; O 2.44 0.69 -0.33; In 2.16 -1.09 0.85; In 1.49 -0.03 -2.31; O 0.61 2.54 0.86; O 0.37 1.83 -2.54; In -1.28 2.52 -1.43; In 0.48 1.64 2.71; O -1.87 -2.55 -0.54; O 0.80 -2.91 1.17; O -0.31 -0.92 -3.10; Ga -0.46 -2.31 2.42; O -2.11 -1.38 2.26; Zn 0.09 -3.39 -0.62; Ga 2.41 2.46 0.16", "H's_wavenumbers_cm⁻¹": [3690, 932, 678], "trapped_electrons'_Kohn–Sham_level_eV": {"r²SCAN": -0.36, "HSE06": -0.94, "DD-PBE0": -1.79, "HISS": -1.44, "HSE06, relaxed": -1.08}, "formation_energy_eV": {"r²SCAN": 0.61, "HSE06": 0.52, "DD-PBE0": 0.14, "HISS": 0.39, "HSE06, relaxed": 0.48}, "of_which_the_images'_correction_in_r²SCAN_eV": 0.08, "to_add_for_a_free_energy_eV": {"for its H, against 0.05 bar of H₂": {"100 °C": 0.44}}, "relaxed_at_+1,_in_r²SCAN_at_the_lower_cutoff": {"over_the_form_given_at_+1_eV": 1.62, "film's_furthest_atom_from_its_first_place_Å": 2.24}}], "level_(+1/−1)_from_the_conduction_edge_eV": {"r²SCAN": 0.88, "HSE06": 0.74, "DD-PBE0": 0.35, "HISS": 0.44, "HSE06, relaxed": 0.71}, "that_level_with_each_form_at_−1_eV": {"searched as H⁻ on metal": {"r²SCAN": 1.07, "HSE06": 0.86, "DD-PBE0": 0.44, "HISS": 0.44, "HSE06, relaxed": 0.82}, "searched as a hydroxyl beside two trapped electrons": {"r²SCAN": 0.88, "HSE06": 0.74, "DD-PBE0": 0.35, "HISS": 0.5, "HSE06, relaxed": 0.71}}, "stable_charge_at_the_conduction_edge,_before_any_hop": {"r²SCAN": "+1", "HSE06": "+1", "DD-PBE0": "+1", "HISS": "+1", "HSE06, relaxed": "+1"}, "those_methods_agree_on_it": true, "notes": ["At charge +1, it settled outside the places or the bonding that were searched, and the values are for where it went.", "In the first form at −1, the film doesn't go back once the defect is undone, but in r²SCAN stays 0.07 eV over where it began.", "In the second form at −1, the film doesn't go back once the defect is undone, but in r²SCAN stays 1.67 eV over where it began."], "note_on_the_runs": "A run of rough relaxations has up to four, with the time of all and the steps of the longest.", "run_times": ["rough r²SCAN relaxations of a search, in our DFT code, 34 runs (168 to 169 atoms): 40 to 487 s each on 8 vCPUs (AMD EPYC).", "relaxations with a learned potential, and not DFT, 2 runs (169 atoms): 7 s each on one shared H100.", "r²SCAN relaxation and single point, in our DFT code, 7 runs (168 to 169 atoms): 152 to 544 s each on 8 vCPUs (AMD EPYC, Intel Xeon).", "single points in HSE06, DD-PBE0, HISS, with the search for lower states, in our DFT code, 3 runs (168 to 169 atoms): 48 to 72 s each on one H200.", "HSE06 relaxation and single point, in our DFT code, 3 runs (168 to 169 atoms): 21 to 29 s each on one H200.", "r²SCAN force constants by finite differences, in our DFT code, 3 runs (169 atoms): 255 to 549 s each on 8 vCPUs (AMD EPYC, Intel Xeon).", "the molecule H₂ in each method, in our DFT code (2 atoms): 50 s on one H200.", "rough r²SCAN relaxations of a search, in our DFT code, 27 runs (168 to 169 atoms): 119 to 2,164 s each on 4 vCPUs (AMD EPYC, Intel Xeon).", "single points in HSE06, DD-PBE0, HISS, with the search for lower states, in our DFT code (169 atoms): 48 s on one H100.", "HSE06 relaxation and single point, in our DFT code (169 atoms): 27 s on one H100.", "single points in r²SCAN, HSE06, DD-PBE0, HISS, with the search for lower states, in our DFT code (168 atoms): 144 s on one H200.", "single points in HSE06, with the search for lower states, in our DFT code (168 atoms): 38 s on one H200."]}